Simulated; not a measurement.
{"property": "capture of carriers at a defect's level", "host": "α-quartz SiO₂", "formula": "SiO2", "space_group": "P3_221", "defect": "an interstitial Si", "symbol": "Si_i", "level": "(+3/+2)", "series": ["Capture at the levels of Si_i in α-quartz SiO₂", "Capture at the (+3/+2) level of Si_i in α-quartz SiO₂, alone and with a neighbouring defect", "Capture at the (+3/+2) level of interstitials in α-quartz SiO₂", "Capture at the (+3/+2) level of interstitial Si, in several hosts"], "method": "Every value is calculated by DFT, and not measured, in our plane-wave PAW DFT code. Each is under its method's name: the screened hybrid HSE06; DD-r²SCAN, which is r²SCAN with a share of 1/ε∞ = 0.417 of unscreened exact exchange; the middle-range hybrid HISS; or plain r²SCAN, whose gap is too narrow. The cell has 144 sites, on r²SCAN's lattice, with one mean-value k-point and smooth cutoffs centred on 510 eV (HSE06 and HISS) and 540 eV (DD-r²SCAN and r²SCAN). Each charge's start came from a search of many sites, shapes and spins in r²SCAN and HSE06. HSE06 relaxed those starts. To find two states that a downhill path joins, one charge's structure is then given the other charge and relaxed. Each method relaxed both states at those spins, and followed each along the line through the minima, with closed shells kept unpolarised. Lower electronic states were searched for at both minima's structures, and not at the other points. The points take a looser SCF tolerance than the default, which moved a test's energy by under 0.2 meV. Where the carrier leaves its orbital on the defect, the difference of the two curves is extended as a straight line. Levels have Kumagai and Oba's correction (Phys. Rev. B 89, 195205), and count from that method's own band edges. The ions beyond the cell are added, as a second vibration that a point charge displaces, to the relaxation energies, Huang–Rhys factors, light, barriers and cross-sections. Cross-sections follow Alkauskas, Yan and Van de Walle (Phys. Rev. B 90, 075202), on each method's anharmonic curves. All take HSE06's electron–phonon coupling with the bands within 26 meV of the edge, uncorrected for the cell's charge, and a point charge's Sommerfeld factor at HSE06's harmonic mean mass. That analysis is by our own code. There is no spin–orbit coupling, dispersion term, vibrational entropy or narrowing of the gap by vibrations.", "lab_check": {"result": "This kind missed most of the marks that were set before it was compared with measurements. Only its levels passed. The figures are HSE06's, mostly for Si, Ge and GaN, and no gate oxide or silicon nitride was checked.", "levels": "Passed in HSE06 and DD-r²SCAN, and missed in the other two. 55 of 57 were found, and missed by 0.13 eV on average (10% of the gap), and by up to 0.67. DD-r²SCAN's missed by 0.13, HISS's by 0.18 and r²SCAN's by 0.28. Differences within a host missed by 0.14 eV, which is 90% of their mean size, though those over 0.2 eV had the right sign in 93% of pairs. The only three in oxides (Ga₂O₃ and ZnO) were all about 0.4 eV too shallow (34 to 71% of their depth). HSE06's gaps of GaN and AlN are 8% too narrow, and the other hybrids' 5 to 16% too wide. Oxides' gaps may be further off.", "relaxation_energies": "Missed. 20 were too large by 0.17 eV on average (53% of the measured mean), as an offset and not a factor, and the other hybrids' were larger still. In GaN about 0.07 eV of that comes from how the measured ones are defined. Changes within a host were good to 28%, and those over 0.1 eV had the right sign in 96% of pairs. Ten phonon energies were 37% too low, largely as they leave out the ions beyond the cell.", "light": "Missed. All 16 energies were too low, by 0.45 eV on average (17%; DD-r²SCAN's missed by 12% and HISS's by 11%) and by up to 1.3 in ZnO, though changes over 0.2 eV within a host all had the right sign. Ten widths in GaN were within 11% on average, but their order was unreliable.", "cross_sections": "Missed badly. 30 of 44 got a value. The 16 that release under three times their relaxation energy were off by a median factor of 10, and by up to 10⁵. The other 14 were off by a median factor of about 6,000, and by up to 10¹⁰ or more, nearly all too low, as were all 7 at attractive centres.", "barriers": "Missed. The cross-sections' own had a value for only 11, which missed by 0.02 eV on average, or as much as their size. Of the 16 classical barriers on the curves, 8 were under 0.1 eV, and the rest were 0.12 to 2.3 eV. So a high barrier or a small cross-section here doesn't show that the real capture is slow."}, "known_error": "A random sample, of 69 levels of 25 defects, was repeated in HSE06 in a cell about twice as large, at one k-point. In gaps over 2 eV the levels moved by 0.3% of the gap on average, the relaxation energies by 1.5% of their mean and the barriers by 5% of theirs. In narrower gaps those were 1.3%, 7% and 27%, the last mostly in a few cases. Cross-sections typically moved under twofold, but at worst by over 10⁵ (in Ge). By the later, fuller set of those repeats, about one in nine distances between the minima, and one in seven Huang–Rhys factors, moved by 10% or more. Searching 26 crossings in all coordinates changed their barriers by about 20% of their mean, and lowered 5 by over 0.1 eV. In a small cell, VASP's HSE06 repeated 172 sums of the two relaxation energies to 0.3% of their mean in the wider gaps, and to 0.5% in the narrower. In one more it ended in another electronic state, and was 55% higher. A barrier that rests on an extended curve is rough. Searching 47 defects again, with three times the random moves, found a state that was over 0.1 eV lower at 5 of their 154 stable charges (3%), all in oxides.", "definitions": "Q is the mass-weighted distance along the straight line from the higher charge's minimum (x = 0) to the lower's (x = 1). A charge's relaxation energy is its energy at the other's structure above its own minimum. Its phonon energy is from the cell's curvature along Q about that minimum, and its Huang–Rhys factor counts the phonons in its relaxation. A barrier on the curves is the least classical energy at which the two states meet, with the carrier at its band's edge. Tunnelling or a crossing off the line can make a real activation energy far lower, and a repulsive centre's field adds to it. Marcus's is (released − λ)²/4λ, for the mean relaxation energy λ, where the two are within twofold. A capture is inverted if it releases more than the final charge's relaxation energy. Light's energies are vertical ones, between the level and that band's edge. They're given where they lie in the gap and both charges keep the carrier on the defect, and don't show that it glows. A width is at half height, for a Gaussian. It takes one vibration along the line for all those in the cell, and so is narrower than they would give wherever soft and stiff ones both take part. A cross-section is for direct capture by many phonons alone, into one final structure, and is the coefficient over √(3kT/m), with the density-of-states mass. It leaves out capture through excited or hydrogen-like states, other vibrations, Auger capture and light, so a real one can be far larger. The carrier is taken to be in its band, though many oxides trap holes by themselves. A host's atom between the sites, with an empty site beside it, has sometimes just swung aside by about 1 Å, with its bonds whole. A small v is a vacancy.", "notes_with_values_in_HSE06_unless_they_name_another_method": ["Some of these results are doubtful; see the notes after them."], "band_gap_eV": {"HSE06": 7.82, "DD-r²SCAN": 10.58, "HISS": 8.97, "r²SCAN": 6.61}, "level_above_valence_band_eV": {"HSE06": 1.54, "DD-r²SCAN": 3.15, "HISS": 2.12, "r²SCAN": 0.83}, "distance_between_the_minima_u½Å": {"HSE06": 3.59, "DD-r²SCAN": 3.85, "HISS": 3.76, "r²SCAN": 3.64}, "longest_move_of_an_atom_Å": {"HSE06": 0.29, "DD-r²SCAN": 0.28, "HISS": 0.28, "r²SCAN": 0.29}, "part_of_each_relaxation_energy_from_ions_beyond_the_cell_eV": 0.33, "states": [{"charge": 3, "net_spin_μB": 1, "structure_in_HSE06": "One Si lies between the sites, with 4 O at 1.58 to 1.79 Å. One Si lies between the sites, with 3 O at 1.58 to 1.78 Å and 1 Si at 2.60 Å. A 4-fold site of Si is empty, 1.47 Å from the Si and 2.56 Å from the Si. Those two atoms are 3.65 Å apart.", "relaxation_energy_eV": {"HSE06": 1.86, "DD-r²SCAN": 2.03, "HISS": 1.99, "r²SCAN": 1.8}, "phonon_energy_meV": {"HSE06": 37, "DD-r²SCAN": 36, "HISS": 36, "r²SCAN": 36}, "Huang_Rhys_factor": {"HSE06": 44.0, "DD-r²SCAN": 50.0, "HISS": 48.0, "r²SCAN": 43.0}}, {"charge": 2, "net_spin_μB": 0, "structure_in_HSE06": "One Si lies between the sites, with 4 O at 1.58 to 1.78 Å. One Si lies between the sites, with 2 O at 1.61 to 1.99 Å. A 4-fold site of Si is empty, 1.56 Å from the Si and 2.38 Å from the Si. Those two atoms are 3.55 Å apart.", "relaxation_energy_eV": {"HSE06": 1.77, "DD-r²SCAN": 1.87, "HISS": 1.87, "r²SCAN": 1.71}, "phonon_energy_meV": {"HSE06": 29, "DD-r²SCAN": 28, "HISS": 29, "r²SCAN": 28}, "Huang_Rhys_factor": {"HSE06": 52.0, "DD-r²SCAN": 57.0, "HISS": 56.0, "r²SCAN": 52.0}}], "electron_capture": {"reaction": "Si_i(+3) + e⁻ → Si_i(+2)", "centre": "attractive", "energy_released_eV": {"HSE06": 6.29, "DD-r²SCAN": 7.43, "HISS": 6.85, "r²SCAN": 5.78}, "barrier_on_the_curves_eV": {"HSE06": "over 2.5", "DD-r²SCAN": "over 2.5", "HISS": "over 2.5", "r²SCAN": "over 2.5"}, "Marcus's_barrier_eV": {"HSE06": "over 2.5", "DD-r²SCAN": "over 2.5", "HISS": "over 2.5", "r²SCAN": 2.3}, "emitted_light_eV": {"HSE06": 4.52, "DD-r²SCAN": 5.56, "HISS": 4.98, "r²SCAN": 4.07}, "its_width_at_0_K_eV": {"HSE06": 0.67, "DD-r²SCAN": 0.68, "HISS": 0.69, "r²SCAN": 0.66}, "absorbed_light_that_frees_the_carrier_eV": {"DD-r²SCAN": 9.46, "HISS": 8.84}, "doubts_on_the_cross_section": "In HSE06 the capture releases over three times its relaxation energy, where one vibration gives far too little, and other routes usually take over. An attractive centre often captures much faster through its hydrogen-like states.", "direct_multiphonon_cross_section_at_300_K_cm²": {"HSE06": "under 1e-24", "DD-r²SCAN": "under 1e-24", "HISS": "under 1e-24", "r²SCAN": "under 1e-24"}, "in_HSE06": {"coupling_eV_per_u½Å": 0.043, "coupling_taken_at": "Si_i(+2)", "Sommerfeld_factor_at_300_K": 76.0}}, "hole_capture": {"reaction": "Si_i(+2) + h⁺ → Si_i(+3)", "centre": "repulsive", "energy_released_eV": {"HSE06": 1.54, "DD-r²SCAN": 3.15, "HISS": 2.12, "r²SCAN": 0.83}, "barrier_on_the_curves_eV": {"HSE06": 0.02, "HISS": 0.0}, "Marcus's_barrier_eV": {"HSE06": 0.01, "DD-r²SCAN": 0.18, "HISS": 0.0, "r²SCAN": 0.12}, "emitted_light_eV": {"DD-r²SCAN": 1.12, "HISS": 0.13}, "its_width_at_0_K_eV": {"DD-r²SCAN": 0.69}, "absorbed_light_that_frees_the_carrier_eV": {"HSE06": 3.3, "DD-r²SCAN": 5.02, "HISS": 3.99, "r²SCAN": 2.54}, "no_cross_section": "No usable electron–phonon coupling was obtained."}, "agreement_between_methods": {"the_level_lies": {"in the gap's lower half": "HSE06, DD-r²SCAN, HISS and r²SCAN"}, "the_lower_barrier_on_the_curves_is": {"the hole's": "HSE06, DD-r²SCAN, HISS and r²SCAN"}, "the_electron's_capture_is": {"inverted": "HSE06, DD-r²SCAN, HISS and r²SCAN"}, "the_hole's_capture_is": {"not inverted": "HSE06 and r²SCAN", "inverted": "DD-r²SCAN and HISS"}, "range_of_λ_among_the_hybrids_as_percent_of_its_mean": 7}, "atoms_in_HSE06": {"orbital_that_takes_the_carrier": "By Löwdin's projections at x = 0.5 and one k-point, which can make like atoms differ, it has 65% on Si2 (mostly s), 7% on O4 (mostly p) and 6% on O5 (mostly p), and 1% on the half of the atoms that is furthest from the defect.", "bonds_and_near_distances_that_change_most_Å_from_+3_to_+2": ["O6–Si2 1.782 → 2.151", "O5–Si2 1.769 → 1.987", "Si3–Si2 2.603 → 2.793", "Si5–O6 1.787 → 1.690", "O5–Si4 1.775 → 1.692", "O6–Si3 1.723 → 1.656"], "columns": "atom | place at x = 0, in Å from the defect's middle | move to x = 1, in Å | moments at x = 0 and 1, in μB | Bader charges likewise", "nearest_atoms": ["Si1 | -1.47 0.39 -0.62 | -0.08 0.01 -0.06 | 0.01 0.00 | 3.33 3.33", "Si2 | 2.02 -0.16 0.29 | -0.19 0.14 0.04 | 0.57 0.00 | 2.51 1.75", "O1 | -1.82 -1.15 -0.67 | -0.08 0.00 -0.01 | 0.00 0.00 | -1.66 -1.66", "O2 | -1.73 1.04 0.79 | 0.02 0.00 -0.04 | 0.00 0.00 | -1.67 -1.67", "O3 | 1.07 -0.86 1.34 | 0.04 -0.01 0.16 | 0.05 0.00 | -1.65 -1.67", "O4 | 0.05 0.59 -1.14 | -0.18 0.02 -0.23 | 0.09 0.00 | -1.66 -1.69", "O5 | 3.36 0.71 1.05 | 0.13 -0.03 0.12 | 0.07 0.00 | -1.70 -1.71", "O6 | 3.34 -1.20 -0.29 | 0.10 -0.11 0.06 | 0.06 0.00 | -1.69 -1.68", "O7 | -2.38 1.37 -1.82 | -0.10 0.02 -0.02 | 0.00 0.00 | -1.70 -1.70", "Si3 | 4.61 -0.28 0.42 | -0.02 -0.06 0.03 | 0.01 0.00 | 3.32 3.34", "Si4 | 3.36 2.06 2.20 | 0.05 -0.03 -0.01 | 0.01 0.00 | 3.34 3.35", "Si5 | 3.36 -2.50 -1.51 | 0.02 0.01 0.08 | 0.01 0.00 | 3.34 3.35"]}, "curves_in_HSE06": {"columns": "x | Q in u½Å | the cell's energy in eV above its own minimum, of Si_i(+3) | of Si_i(+2). Brackets mark a point that the curve leaves out, as one charge's electrons are changing their state there or before it, and a dash one that wasn't obtained.", "points": ["-0.93 | -3.36 | 2.645 | 6.352", "-0.72 | -2.60 | 1.438 | 4.788", "-0.50 | -1.81 | 0.633 | 3.490", "-0.28 | -1.00 | 0.176 | 2.431", "0.00 | 0.00 | 0.000 | 1.436", "0.25 | 0.90 | 0.119 | 0.784", "0.50 | 1.80 | 0.440 | 0.340", "0.75 | 2.70 | 0.921 | 0.083", "1.00 | 3.59 | 1.529 | 0.000", "1.32 | 4.75 | 2.452 | 0.133", "1.69 | 6.07 | (3.475) | 0.592", "2.07 | 7.43 | – | 1.394", "2.47 | 8.87 | – | 2.595"]}, "host_crystal": {"primitive_cell_Å": ["4.9192 0.0000 0.0000", "-2.4596 4.2602 0.0000", "0.0000 0.0000 5.4160"], "supercell_matrix": [[-2, 1, 0], [-2, -3, 0], [2, 1, 2]], "nearest_image_Å": 13, "means_over_directions_in_r²SCAN": {"optical_permittivity": 2.4, "static_permittivity": 4.5, "mean_longitudinal_optical_phonon_meV": 124}, "masses_of_one_band_and_valley_in_HSE06": {"electron": {"density_of_states": 0.49, "harmonic_mean": 0.49}, "hole": {"density_of_states": 4.2, "harmonic_mean": 3.0}}}, "notes_on_the_results": {"notes_with_values_in_HSE06_unless_they_name_another_method": ["Si_i(+3) is never the lowest charge (a negative U), by at least 0.63 eV: +4 and +2 are equal at 2.16 eV from the valence band's edge.", "In HSE06, DD-r²SCAN, HISS and r²SCAN the charge correction of Si_i(+3) is large or fits poorly, so the level is less sure.", "A level that involves a strongly relaxed state can depend on the cell. "]}, "run_times": ["HSE06 relaxation and search for lower electronic states in our DFT code, 3 runs (145 atoms): 15 to 19 s each on one H200.", "HSE06 in our DFT code: both charges' relaxations, the points of both curves, and the searches for lower electronic states (145 atoms): 94 s on one H200.", "HSE06 relaxation of the perfect supercell, and band edges in the primitive cell, in our DFT code (144 atoms): 15 s on one H200.", "HSE06 electron–phonon couplings with the band edges in our DFT code (145 atoms): 92 s on one H200.", "DD-r²SCAN in our DFT code: both charges' relaxations, the points of both curves, and the searches for lower electronic states (145 atoms): 173 s on one H200.", "DD-r²SCAN relaxation of the perfect supercell, and band edges in the primitive cell, in our DFT code (144 atoms): 14 s on one H200.", "HISS in our DFT code: both charges' relaxations, the points of both curves, and the searches for lower electronic states (145 atoms): 150 s on one H200.", "HISS relaxation of the perfect supercell, and band edges in the primitive cell, in our DFT code (144 atoms): 24 s on one H200.", "r²SCAN in our DFT code: both charges' relaxations, the points of both curves, and the searches for lower electronic states (145 atoms): 431 s on 32 vCPUs (Intel Xeon).", "r²SCAN relaxation of the perfect supercell, and band edges in the primitive cell, in our DFT code (144 atoms): 10 s on 32 vCPUs (AMD EPYC)."]}